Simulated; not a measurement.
{"formula": "C2H10Co2F4N2O6P2", "space_group": "C2/c", "property": "refractive index and optical absorption", "method": {"name": "r²SCAN+rVV10 by independent particles, moved to HSE06's gap, without excitons, local fields, phonons or spin–orbit coupling", "program": "dft", "known_error": "We have no test on magnets, and in our tests on 54 other crystals with direct gaps over 1.2 eV, it missed the refractive index measured below the gap by 3% on average."}, "notes": ["The onsets share the error of HSE06's gap. In our tests on 44 magnetic insulators of 3d metals, HSE06 missed the measured gap, mostly an edge of absorption, by 0.7 eV on average, and was usually too wide.", "The remaining notes are on the crystal's structure and ground state.", "Without a U, the gap in r²SCAN+rVV10 of a compound with moments on an open d shell can be several times too narrow.", "r²SCAN+rVV10 can choose the wrong magnetic order, or give one to a crystal that really has none."], "caution": "Some of these results are doubtful; see the notes after them.", "values": {"refractive_index_at_long_wavelengths": 1.5, "electronic_permittivity": 2.25, "refractive_index_at_589_nm": 1.51, "refractive_index_at_589_nm_by_polarisation": {"along b": 1.49, "at 37° from c": 1.51, "at 40° from a": 1.53}, "birefringence_at_long_wavelengths": 0.032, "birefringence_at_589_nm": 0.035, "abbe_number": 90, "onset_of_direct_absorption_at_1_per_μm_eV": 4.9, "onset_above_band_gap_eV": 0.0, "onset_of_direct_absorption_at_10_per_μm_eV": 8.87, "direct_absorption_at_589_nm_per_μm": 0, "efficiency_of_an_ideal_solar_cell_0.5_μm_thick_by_direct_absorption_percent": 0.0}, "structure": {"cell": {"a": 5.573, "b": 16.751, "c": 11.592, "beta": 93.54}, "sites": [["N", "8f", 0.2498, 0.1471, 0.4379], ["H", "8f", -0.0048, 0.238, 0.4442], ["H", "8f", 0.0677, 0.363, 0.5646], ["H", "8f", 0.1678, 0.1229, 0.3634], ["H", "8f", 0.1904, 0.1153, 0.5076], ["H", "8f", 0.2477, 0.2377, 0.6315], ["Co", "8f", 0.215, 0.4695, 0.821], ["C", "8f", 0.1904, 0.2325, 0.4452], ["P", "8f", 0.1984, 0.0764, 0.9029], ["O", "8f", 0.0679, 0.0588, 0.6159], ["O", "8f", 0.1395, 0.4822, 0.1548], ["O", "8f", 0.2268, 0.4054, 0.9722], ["F", "4e", 0, 0.0868, 0.25], ["F", "4e", 0, 0.6166, 0.25], ["F", "8f", 0.2345, 0.1587, 0.8398]], "relaxed_in": "r²SCAN+rVV10", "starting_structure": "a measured one from the Crystallography Open Database"}, "ground_state": {"method": "r²SCAN+rVV10", "program": "dft", "energy_above_hull_meV_per_atom": 40, "magnetic_order": "antiferromagnetic"}, "notes_on_the_results": {"notes": ["Every transition is moved up by 3.16 eV, which makes the least direct gap 4.90 eV, as in HSE06. That is also its band gap.", "The transition across r²SCAN+rVV10's least direct gap is forbidden or nearly so: its Kane energy 2|p|²/m is under 0.01 eV. No transition at that point up to 3.0 eV higher has a mean Kane energy of 1 eV.", "Some polarisation reaches 1 per μm at 4.90 eV, but from 5.45 to 6.01 eV none does, and only at 7.65 eV do they all. The first polarisation lies at 37° from a and the last at 32° from c, 25° apart. In between, the strongest absorption falls back to 0.00 per μm, at 5.58 eV.", "Up to 12 eV, the mean ε₂, smoothed by 0.1 eV, has peaks of 0.28 at 8.1 eV and 0.56 at 9.5 eV.", "The shift exceeds the gap that it corrects, so the strength of the absorption near the edge is uncertain. Where that absorption is strong, the index is uncertain too, even at long wavelengths. In a magnet one shift for all transitions is crude, and those within an ion's own shell, which colour many such crystals, are missing. Local fields would lower the index and the absorption most for light polarised perpendicular to its layers. In our tests on four layered semiconductors, that index less the one within the layers was 0.2 to 0.6 too high, so a large birefringence may be half the real one, and a small one many times too small or of the wrong sign.", "A weaker band lies below the main absorption, and the onset at 1 per μm may be either's."]}, "run_times": {"this_property": ["HSE06 single point with band energies (112 atoms, 4 k-points, bands at 7 k-points, spin-polarised): 5.6 min on 32 vCPUs (AMD EPYC).", "r²SCAN+rVV10 single point with independent-particle optics (112 atoms, 48 k-points, 576 bands, k·p interpolation between the k-points, spin-polarised): 9.4 min on 16 vCPUs (AMD EPYC).", "r²SCAN+rVV10 single point with independent-particle optics, with its SCF unconverged (112 atoms, 48 k-points, 1 k-point for the optics, 183 empty bands, spin-polarised): 42 min on 16 vCPUs (AMD EPYC).", "r²SCAN+rVV10 single point with independent-particle optics (112 atoms, 48 k-points, 1 k-point for the optics, 183 empty bands, spin-polarised): 38 min on 16 vCPUs (AMD EPYC).", "Together these used 27 vCPU-hours."]}}